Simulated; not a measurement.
{"formula": "AgAlO2", "space_group": "R3m", "property": "second-order optical susceptibility", "method": {"name": "r²SCAN perturbation theory to third order, for the electrons at low frequency with the ions held", "program": "The DFT code, with our own scripts for the figures over directions", "known_error": "In our tests on 17 crystals with gaps over 1.5 eV in r²SCAN, a main entry was typically 15% from the one measured with infrared light and at worst 3 times it, in NaNO₂, and small entries were far rougher."}, "notes": ["The response has local fields but no excitons, and keeps r²SCAN's own gap, which is about 1.6 eV on its k-mesh, though a mesh can miss the band edges.", "d is half of χ⁽²⁾, in Voigt's notation with x along a and z along c. Symmetry, and Kleinman's at low frequency, gives the entries that aren't listed, and all change sign in the inverted crystal.", "A powder's d is Kurtz and Perry's root mean square over orientations, which ignores phase matching. The largest d is a size, without its sign.", "The remaining notes are on the crystal's structure and ground state.", "r²SCAN puts Cu's and Ag's filled d levels too high, so such a compound's gap is typically 0.8 to 1.5 eV too narrow, and can close."], "caution": "Some of these results are doubtful; see the notes after them.", "structure": {"cell": {"a": 2.858, "c": 18.174}, "sites": [["Ag", "3a", 0, 0, 0], ["Al", "3a", 0, 0, 0.1627], ["O", "3a", 0, 0, 0.4405], ["O", "3a", 0, 0, 0.8809]], "relaxed_in": "r²SCAN", "starting_structure": "a calculated one from the Alexandria database"}, "values": {"powder_d_pm_per_V": 18.7, "largest_d_with_pump_and_harmonic_polarised_alike_pm_per_V": 27.0, "light_polarised_for_that_d": "along c", "d_pm_per_V": {"d33": -27.0, "d31": -12.0, "d22": -1.81}, "refractive_indices_for_light_polarised": {"across c": 2.212, "along c": 2.349}, "miller_ratio_pm_per_V": 0.272}, "ground_state": {"method": "r²SCAN", "program": "dft", "energy_above_hull_meV_per_atom": 80, "magnetic_order": "none"}, "notes_on_the_results": {"notes": ["Miller's ratio is the powder's d over the cube of the mean linear susceptibility. The run bounds its own numerical error at 0.02 pm/V in an entry of d.", "A vibration at Γ is imaginary, at 59i cm⁻¹, so in r²SCAN the crystal would distort, unless zero-point motion or heat holds it. The values are for the structure as it stands.", "The remaining notes are on the crystal's structure and ground state.", "The crystal lies 80 meV per atom above another structure of this formula, a measured one (COD 1509232) in space group P6_3/mmc."]}, "run_times": {"this_property": ["r²SCAN DFPT Raman tensors and χ⁽²⁾ with their ground state (4 atoms, 8×8×8 k-mesh, 12×12×12 k-mesh for the density and further k-points of its own for the field's response): 30 s on 16 vCPUs (Intel Xeon)."]}}